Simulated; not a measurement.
{"formula": "PdCu2Ag", "space_group": "Fm-3m", "property": "plasma frequency and Fermi velocity", "method": {"name": "r²SCAN", "program": "The DFT code and BoltzTraP2 26.3.1", "known_error": "In our tests on 28 metals, its plasma frequencies missed the measured ones by 13% in the median and were mostly too high, most of all in the magnets Fe and FeSn, at 1.7 and 2.6 times the measured."}, "notes": ["BoltzTraP2 interpolated the bands from 120 irreducible k-points. The sums over the Fermi surface are at 300 K, without spin–orbit coupling. The plasma frequency is Drude's, unscreened. All electrons are taken to have one mean free path λ, which isn't calculated. Correlations that make electrons heavier are left out."], "structure": {"cell": {"a": 6.035}, "sites": [["Pd", "4a", 0, 0, 0], ["Cu", "8c", 0.25, 0.25, 0.25], ["Ag", "4b", 0.5, 0.5, 0.5]], "relaxed_in": "r²SCAN", "starting_structure": "a calculated one from the Alexandria database"}, "values": {"plasma_frequency_eV": 6.78, "rms_fermi_velocity_1e5_m_per_s": 9.37, "resistivity_times_mean_free_path_1e-16_ohm_m2": 10.3}, "ground_state": {"method": "r²SCAN", "program": "dft", "energy_above_hull_meV_per_atom": 64, "magnetic_order": "none"}, "notes_on_the_results": {"notes": ["On their own k-mesh, these sums have 0.28 states per eV and atom at the Fermi level."]}, "run_times": {"this_property": ["r²SCAN single point with band energies, 3 runs (4 atoms, 9×9×9 k-mesh): from 8 s (bands at 56 k-points) to 14 s (bands at 320 k-points) on 4 vCPUs (Intel Xeon), summing to 32 s.", "BoltzTraP2, band interpolation and Boltzmann transport, 2 runs (4 atoms, 3 bands): 7 s (120 irreducible k-points) and 8 s (56 irreducible k-points) on 4 vCPUs (AMD EPYC).", "Together these used 3.1 vCPU-minutes."]}}